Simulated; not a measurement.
{"formula": "VAgSb", "space_group": "P4/nmm", "property": "magnetocrystalline anisotropy and orbital moments", "method": {"name": "r²SCAN with spin–orbit coupling, in the projected form, by second variation, summed by tetrahedra", "program": "dft", "known_error": "On 20 ferromagnetic metals in our tests, given their measured structures and orders, it had the measured easy direction for 16 and the anisotropy constant within a factor of two for 10, but another order can reverse its sign. r²SCAN has no unique form for spins that can tilt. On 60 random magnets with small cells, in the DFT code but with smearing, older PAW data and coarser k-meshes, the spin–orbit part in its multicollinear form, which we trust less, differed from the projected form's by a median of 21%, and had the other sign for 6. In the projected form, second variation came within 10% of self-consistent runs for 56 of the 58 of those that had both."}, "notes": ["In the calculated order, spins are opposed in all of the V–V pairs at 2.61 Å and in none at 3.23 Å. The real crystal's pattern can be another.", "The anisotropy is for 0 K, and includes the dipolar energy. We haven't tested the orbital moments against measurements.", "The remaining notes are on the crystal's structure and ground state.", "r²SCAN can give a metal moments that are too large, or that the real one lacks, and can choose the wrong order."], "caution": "Some of these results are doubtful; see the notes after them.", "values": {"anisotropy_constant_MJ_per_m3": -0.018, "anisotropy_energy_meV_per_magnetic_atom": -0.0068, "easy_plane_at_right_angles_to": "c", "direction_is_clear_of_the_k_point_error": false, "orbital_moments_μB": {"spins along c": {"V": -0.009, "Sb": -0.007}, "spins along a": {"V": -0.01, "Sb": -0.003}}}, "structure": {"origin_choice": 2, "cell": {"a": 3.225, "c": 11.857}, "sites": [["V", "2c", 0.25, 0.25, 0.0534], ["Ag", "2c", 0.25, 0.25, 0.5701], ["Sb", "2c", 0.25, 0.25, 0.8079]], "relaxed_in": "r²SCAN", "starting_structure": "a calculated one from the Alexandria database"}, "ground_state": {"method": "r²SCAN", "program": "dft", "energy_above_hull_meV_per_atom": 163, "magnetic_order": "antiferromagnetic"}, "notes_on_the_results": {"notes": ["Spin–orbit coupling is added to the collinear state by second variation. In r²SCAN the spin moments within atomic spheres are V ±1.46 μB.", "The spins come out lying in the plane at right angles to c. Along c they cost 0.007 meV per magnetic atom more, so K = −0.018 MJ/m³, to within about 0.121 from the k-points and how they are summed. K is too near its error, so which direction is easier isn't settled.", "In meV per magnetic atom, the energy along a less that along c is made of +0.001 from spin–orbit coupling in second variation with smearing, +0.000 from removing the smearing and −0.008 from the dipolar fields between the atoms (without a sample's shape). Half the change in each element's spin–orbit energy is V −0.014, Ag −0.004, Sb +0.010. That splits what two elements cause together equally between them, and would add up to the first part if second order were exact. Here the shares add up to −0.008, which is far from it, so they are at best a rough guide to which element causes the anisotropy.", "Orbital moments are means over a site's atoms, projected on orthogonalised (Löwdin) atomic orbitals, in second variation, and positive where parallel to the atom's spin.", "The elements' parts add up to far more than the first part, as second order isn't enough, so second variation may be far off a self-consistent result.", "The dipolar part is summed over the spin density of the run without spin–orbit coupling. It leaves out each atom's field on itself, taking an atom to be all the points that lie nearest to it. With touching spheres as the atoms, it would be −0.007 meV per magnetic atom, in place of −0.008.", "In its projected form, r²SCAN sees the spin density only along the direction that is being tested, so a tilt of the spins away from that direction has no exchange field.", "By the DFT code's own check, second variation's spin–orbit part may be off even in sign, through terms of higher order in the coupling or too coarse a k-mesh.", "The finest k-mesh has 7,776 points. The directions' energies are summed on it by tetrahedra, which have no smearing but converge more slowly with the k-mesh. The density, the spin and orbital moments and the elements' shares have a Gaussian smearing of 0.1 eV. The PAW data and the cutoff, of 462 eV, are the defaults of the DFT code."]}, "run_times": {"this_property": ["r²SCAN single point (6 atoms, 288 k-points, spin-polarised): 38 s on 4 vCPUs (Intel Xeon).", "NumPy and SciPy, dipolar sum over the spin density: 5 s on 4 vCPUs (Intel Xeon).", "r²SCAN single point with force-theorem magnetic anisotropy, continued from the converged state, 2 runs (6 atoms, 288 k-points, spin-polarised): 4.7 min (2,304-point k-mesh for the non-self-consistent bands) and 10 min (7,776-point k-mesh for the non-self-consistent bands) on 4 vCPUs (Intel Xeon).", "Together these used 63 vCPU-minutes."]}}